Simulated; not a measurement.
{"formula": "Sc7V9O24", "space_group": "P1", "property": "surface energy and band edges", "of": {"face": "(0 0 1)", "terminations": ["VO3, with Sc2O at 0.17 Å beneath it as cut", "O, with VO2 at 0.12 Å beneath it as cut"]}, "method": {"name": "r²SCAN+U (U = 1 eV on V) on a slab", "program": "dft"}, "notes": ["The cut breaks 12.3 V–O (1.99 to 2.12 Å) and 6.2 Sc–O (2.06 to 2.13 Å) bonds per nm², for the two new faces together.", "The slab's two sides differ, so its energy and stress are their means, and any pair of numbers is in the order of the terminations.", "With a U, the d or f electrons at a face may have several states, and no other was sought.", "The slab is bare and stoichiometric. A learned potential (PET-OMat) chose its cut.", "The remaining notes are on the crystal's structure and ground state.", "In our tests on oxides, the gap in r²SCAN with a U missed measured ones by 0.5 eV on average, and was about as often too wide as too narrow.", "r²SCAN+U can choose the wrong magnetic order, or give one to a crystal that really has none."], "caution": "Some of these results are doubtful; see the notes after them.", "values": {"mean_surface_energy_J_per_m2": null, "ionisation_energy_eV": null, "electron_affinity_eV": null}, "structure": {"cell": {"a": 8.275, "b": 8.294, "c": 8.337, "alpha": 109.56, "beta": 109.8, "gamma": 108.78}, "sites": [["Sc", "1a", 0, 0, 0], ["Sc", "1a", 0.0405, 0.2144, 0.7518], ["Sc", "1a", 0.2498, 0.4637, 0.2855], ["Sc", "1a", 0.4938, 0.9976, 0.4994], ["Sc", "1a", 0.5287, 0.7836, 0.8189], ["Sc", "1a", 0.7466, 0.9583, 0.2851], ["Sc", "1a", 0.8196, 0.533, 0.7856], ["V", "1a", 0.0342, 0.7137, 0.2557], ["V", "1a", 0.0669, 0.4973, 0.5665], ["V", "1a", 0.2821, 0.7479, 0.0345], ["V", "1a", 0.286, 0.2492, 0.5353], ["V", "1a", 0.3151, 0.0295, 0.7827], ["V", "1a", 0.5314, 0.2784, 0.3124], ["V", "1a", 0.5671, 0.4929, 0.0681], ["V", "1a", 0.7802, 0.2508, 0.0401], ["V", "1a", 0.7881, 0.7426, 0.5316], ["O", "1a", 0.0099, 0.2604, -0.0016], ["O", "1a", 0.0136, 0.4954, 0.3151], ["O", "1a", 0.0157, 0.2185, 0.4906], ["O", "1a", 0.064, 0.9766, 0.7762], ["O", "1a", 0.0581, 0.4851, 0.8125], ["O", "1a", 0.0618, 0.7933, 0.0564], ["O", "1a", 0.2301, 0.9808, 0.5028], ["O", "1a", 0.2586, 0.2031, 0.2612], ["O", "1a", 0.2629, 0.7759, 0.787], ["O", "1a", 0.292, 0.7134, 0.2711], ["O", "1a", 0.3293, 0.5119, 0.5714], ["O", "1a", 0.3299, 0.2937, 0.8127], ["O", "1a", 0.5035, 0.6965, 0.0257], ["O", "1a", 0.5145, 0.0184, 0.2575], ["O", "1a", 0.5168, 0.5177, 0.2905], ["O", "1a", 0.5547, 0.0158, 0.7649], ["O", "1a", 0.5498, 0.287, 0.5774], ["O", "1a", 0.5456, 0.2291, 0.0674], ["O", "1a", 0.7396, 0.7394, 0.7533], ["O", "1a", 0.7491, 0.9756, 0.5454], ["O", "1a", 0.7744, 0.4727, -0.0041], ["O", "1a", 0.7922, 0.0247, 0.082], ["O", "1a", 0.8149, 0.505, 0.5158], ["O", "1a", 0.8297, 0.7479, 0.3082]], "relaxed_in": "r²SCAN+U (U = 1 eV on V)", "starting_structure": "a calculated one from the Materials Project", "slab": {"atoms": 120, "thickness_A": 20.4, "surface_cell": {"a": 8.27, "b": 8.29, "gamma": 108.8}}}, "ground_state": {"method": "r²SCAN+U", "program": "dft", "energy_above_hull_meV_per_atom": 13, "magnetic_order": "ferromagnetic", "kind_of_order_is_decided_in_this_method": false}, "notes_on_the_results": {"notes": ["As cut, the slab has an electric field inside, from a polar cut or from charge that passes between its sides, and it wasn't relaxed. Another termination of this face needn't have one. Such a field tilts a slab's levels, and makes its energy depend on its thickness. So its figures are unreliable, and none is given as a value.", "The remaining notes are on the crystal's structure and ground state.", "The magnetic order is undecided, since the lowest states are too close to rank with confidence.", "The gap depends on the order: in r²SCAN+U and on the same k-points, another state, with opposed spins and no net moment, has a gap that is 0.09 eV wider."], "on_the_method": {"known_error": "None applies, since it gives no value."}}, "run_times": {"this_property": ["The learned potential PET-OMat, first guess at the structure, which DFT may not use (40 atoms): 9 s on 4 vCPUs (AMD EPYC).", "The learned potential PET-OMat, screening and relaxations of candidate slabs, 5 runs: from 63 s (at most 96 atoms, 1 face) to 8.2 min (at most 200 atoms, 10 faces) on 16 vCPUs, summing to 15 min.", "r²SCAN+U single point, 23 runs (spin-polarised): from 38 s (80 atoms, 4 k-points, cell with vacuum) to 27 min (120 atoms, 9 k-points, cell with vacuum) on 16 vCPUs, summing to 2.5 h.", "r²SCAN+U single point, 3 runs (spin-polarised, cell with vacuum): from 31 min (240 atoms, 9 k-points) to 2.9 h (240 atoms, 20 k-points) on 32 vCPUs (Intel Xeon), summing to 4.1 h.", "r²SCAN+U relaxation in a fixed cell, 10 runs (spin-polarised): from 2.3 min (40 atoms, 36 k-points, 5 steps) to 27 min (160 atoms, 4 k-points, cell with vacuum, 7 steps) on 16 vCPUs, summing to 81 min.", "r²SCAN+U relaxation in a fixed cell (240 atoms, 4 k-points, spin-polarised, cell with vacuum, 11 steps): 32 min on 32 vCPUs (Intel Xeon).", "r²SCAN+U single point with band energies (240 atoms, 9 k-points, bands at 14 k-points, spin-polarised, cell with vacuum): 33 min on 32 vCPUs (Intel Xeon).", "r²SCAN+U single point with band energies, 3 runs (spin-polarised): from 57 s (40 atoms, 3×3×3 k-mesh, bands at 1 k-point) to 24 min (120 atoms, 16 k-points, bands at 20 k-points, cell with vacuum) on 16 vCPUs (Intel Xeon), summing to 37 min.", "HSE06 single point with band energies (40 atoms, 3×3×3 k-mesh, bands at 3 k-points, spin-polarised): 5.0 min on 32 vCPUs (AMD EPYC).", "HSE06 single point, with its SCF unconverged, 2 runs (80 atoms, 4 k-points, spin-polarised, cell with vacuum): 18 to 21 min each on 32 vCPUs (Intel Xeon).", "HSE06 single point, 2 runs (80 atoms, 4 k-points, spin-polarised, cell with vacuum): 3.2 to 4.6 h each on 32 vCPUs (Intel Xeon).", "Together these used 515 vCPU-hours.", "These runs were for 7 cuts of its faces together."]}}